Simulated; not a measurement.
{"material": "Ni₂P on 6H-SiC(000-1)", "family": "contacts to silicon carbide", "design": {"semiconductor": "6H-SiC", "face": "(000-1)", "contact": "Ni2P"}, "name": "Ni₂P on 6H-SiC(000-1)", "semiconductor": "6H-SiC", "semiconductor_face": "(000-1)", "contact": "Ni2P", "contact_structure": "relaxed from COD 1537576", "contact_space_group": "P-62m", "spin": "none, so any magnetic order is left out", "terminating_element": null, "segregated_element": null, "method": "Periodic cells of alternating semiconductor and contact, each with two interfaces and its own orientation of the contact, which takes the strain. The learned potential PET-MAD chose each cell's endings and arrangement. Our DFT code then relaxed all but the semiconductor's middle in r²SCAN (PAW, 480 eV). A barrier joins r²SCAN's Fermi level to the bulk's HSE06 band edges through the electrostatic potential in that middle, with spin–orbit coupling in the valence edge. It is the named face's, and the interface energy is the mean of that face's and the opposite one's. The interface energy is against the bulk semiconductor and the strained contact, whose strain energy is the learned potential's, at the chemical potentials given, which are in the middle of any range that is left free, and against the pure element for any added atoms. That with no reservoir has each cell at the potentials that favour it least, of those that the two crystals allow. A relaxation has settled once its forces are under 0.12 eV/Å and the next step promises under 0.03 eV, or once they are under 0.35 eV/Å and two steps have gained under 0.03 eV.", "check_against_measurements": {"summary": "This method failed its comparison with measurements on such contacts. Against 8 published barriers of cleanly laid or reacted contacts on bare 6H-SiC, it was 0.39 eV off (root mean square), and 0.18 eV too high on average. Seven more, on oxygen-covered 3C-SiC, were 0.71 eV too low. Over all 15, the difference between two contacts was 0.51 eV off, which is worse than the 0.41 eV of predicting none, and had the right sign in only 12 of 23 pairs that differ by 0.2 eV or more. Most compounds, and interface energies, are unchecked. The calculated gaps are 0.11 to 0.14 eV under the measured ones in Hara's thesis (Kyoto University). So these values are this method's, and aren't known to be a real contact's.", "properties": {}}, "notes": ["on this polar face the barrier is rough, as the potential's slope in the semiconductor's middle is followed in a straight line to the face", "every interface is clean and at 0 K; the search lets the outer 3 to 4 Å of each crystal mix, which for a reactive metal can take up most or all of the contact, as that may be only 11 Å thick", "the search is short and can miss the lowest arrangement, and the barriers have no image lowering or band bending", "the k-mesh is shifted to leave out the zone's centre, so states at a band's very edge aren't sampled; a negative barrier means that the Fermi level lies in the band, and its size is rough", "VASP supplied the band edges' small steps from the k-mesh to the true extrema, and the spin–orbit shift", "the search could add or remove outer atoms, so the element that meets the contact needn't be the one that usually ends this face"], "electron_barrier_eV": 1.48, "hole_barrier_eV": 1.43, "hse06_band_gap_eV": 2.91, "interface_energy_J_per_m2": 1.42, "interface_energy_with_no_reservoir_J_per_m2": 1.84, "values_are": "means over the cells", "cells_without_a_result": 0, "barrier_standard_error_eV": 0.89, "barrier_standard_error_is": "from these cells' scatter", "chemical_potentials_against_the_elements_eV": {"Si": -0.36, "C": -0.36, "Ni": -0.37, "P": -0.74}, "cells": [{"contact_face": "(10-10)", "contact_strains_percent": [6.0, 5.9], "area_angstrom2": 65.6, "formula": "C64Ni51P22Si72", "electron_barrier_eV": 0.59, "hole_barrier_eV": 2.32, "interface_energy_J_per_m2": 1.32, "rough_electron_barrier_at_the_opposite_face_eV": 1.18, "k_mesh": [4, 4, 1], "largest_force_eV_per_angstrom": 0.045, "relaxation_settled": true, "thickest_mixed_layer_angstrom": 0.0, "contact_atoms": 73, "contact_atoms_over_3.6_angstrom_from_the_semiconductors": 45, "structure_from_the_learned_potential": {"lattice_angstrom": [[6.153, 0.0, 0.0], [0.0, 10.658, 0.0], [-2.494, 3.418, 34.809]], "species": ["P", "P", "P", "Ni", "Ni", "Ni", "Ni", "Ni", "Ni", "P", "P", "P", "Ni", "Ni", "Ni", "Ni", "Ni", "Ni", "Ni", "Ni", "P", "P", "P", "Ni", "Si", "Si", "Si", "Si", "Si", "Si", "Si", "Si", "C", "C", "C", "C", "C", "C", "C", "C", "Si", "Si", "Si", "Si", "Si", "Si", "Si", "Si", "C", "C", "C", "C", "C", "C", "C", "C", "Si", "Si", "Si", "Si", "Si", "Si", "Si", "Si", "C", "C", "C", "C", "C", "C", "C", "C", "Si", "Si", "Si", "Si", "Si", "Si", "Si", "Si", "C", "C", "C", "C", "C", "C", "C", "C", "Si", "Si", "Si", "Si", "Si", "Si", "Si", "Si", "C", "C", "C", "C", "C", "C", "C", "C", "Si", "Si", "Si", "Si", "Si", "Si", "Si", "Si", "C", "C", "C", "C", "C", "C", "C", "C", "Si", "Si", "Si", "Si", "Si", "Si", "Si", "Si", "C", "C", "C", "C", "C", "C", "C", "C", "Si", "Si", "Si", "Si", "Si", "Si", "Si", "Si", "C", "C", "C", "C", "C", "C", "C", "C", "Si", "Si", "Si", "Si", "Si", "Si", "Si", "Si", "Ni", "Ni", "Ni", "Ni", "Ni", "Ni", "Ni", "Ni", "Ni", "P", "P", "P", "P", "Ni", "Ni", "Ni", "Ni", "Ni", "Ni", "Ni", "Ni", "Ni", "P", "P", "P", "Ni", "Ni", "Ni", "Ni", "Ni", "Ni", "P", "P", "P", "Ni", "Ni", "Ni", "Ni", "Ni", "Ni", "P", "P", "P", "Ni", "Ni", "Ni", "Ni", "Ni", "Ni"], "cartesian_positions_angstrom": [[3.985, 2.886, -15.663], [3.958, 6.175, -15.622], [3.587, 9.863, -15.648], [1.797, 0.842, -15.297], [1.857, 4.555, -15.219], [1.705, 8.328, -15.214], [5.149, 4.53, -14.68], [4.379, 0.995, -14.648], [4.303, 8.067, -14.607], [1.226, 2.587, -13.912], [1.226, 6.499, -13.885], [0.638, 9.996, -13.956], [3.295, 3.155, -13.57], [2.811, 9.948, -13.532], [3.279, 5.859, -13.519], [0.954, 4.514, -12.817], [5.552, 6.665, -12.757], [5.584, 2.359, -12.711], [1.188, 8.388, -12.558], [5.025, 9.804, -12.586], [3.693, 1.113, -12.525], [3.612, 7.954, -12.488], [4.854, 4.514, -12.481], [1.056, 0.477, -12.147], [1.506, 4.448, -10.526], [0.026, 7.128, -10.504], [6.1, 1.807, -10.451], [1.505, 9.686, -10.404], [3.116, 1.722, -10.36], [4.643, 9.786, -10.34], [3.122, 7.18, -10.343], [4.617, 4.457, -10.283], [1.525, 0.878, -9.862], [1.572, 6.232, -9.846], [3.054, 3.531, -9.842], [4.631, 6.245, -9.755], [0.01, 3.565, -9.741], [6.139, 8.852, -9.709], [3.08, 8.929, -9.706], [4.635, 0.892, -9.687], [1.547, 6.22, -7.915], [3.066, 3.546, -7.901], [1.524, 0.879, -7.901], [0.008, 3.555, -7.868], [4.626, 6.234, -7.864], [6.151, 8.869, -7.84], [3.074, 8.897, -7.834], [4.619, 0.895, -7.828], [3.079, 5.324, -7.279], [1.539, 2.653, -7.269], [0.013, 5.337, -7.264], [4.612, 2.68, -7.248], [1.542, 7.984, -7.244], [0.005, 10.654, -7.24], [3.065, 0.017, -7.239], [4.609, 7.999, -7.222], [6.161, 5.333, -5.36], [1.541, 7.989, -5.348], [0.006, 0.0, -5.344], [1.54, 2.662, -5.359], [3.076, 5.327, -5.365], [4.614, 7.993, -5.336], [3.071, 10.665, -5.343], [4.613, 2.671, -5.351], [4.616, 6.211, -4.724], [6.156, 8.88, -4.717], [4.616, 0.89, -4.722], [6.156, 3.554, -4.728], [1.543, 6.216, -4.721], [3.075, 8.886, -4.717], [1.537, 0.893, -4.715], [3.075, 3.553, -4.725], [4.615, 6.217, -2.831], [6.153, 8.882, -2.831], [4.615, 0.888, -2.831], [6.153, 3.553, -2.831], [1.538, 6.217, -2.831], [3.077, 8.882, -2.831], [1.538, 0.888, -2.831], [3.077, 3.553, -2.831], [3.077, 7.105, -2.204], [4.615, 9.77, -2.204], [3.077, 1.776, -2.204], [4.615, 4.441, -2.204], [6.153, 7.105, -2.204], [1.538, 9.77, -2.204], [6.153, 1.776, -2.204], [1.538, 4.441, -2.204], [3.077, 7.105, -0.317], [4.615, 9.77, -0.317], [3.077, 1.776, -0.317], [4.615, 4.441, -0.317], [6.153, 7.105, -0.317], [1.538, 9.77, -0.317], [6.153, 1.776, -0.317], [1.538, 4.441, -0.317], [6.153, 5.329, 0.307], [1.538, 7.993, 0.307], [0.0, 0.0, 0.307], [1.538, 2.664, 0.307], [3.077, 5.329, 0.307], [4.615, 7.993, 0.307], [3.077, 10.658, 0.307], [4.615, 2.664, 0.307], [6.153, 5.329, 2.2], [1.538, 7.993, 2.2], [0.0, 0.0, 2.2], [1.538, 2.664, 2.2], [3.077, 5.329, 2.2], [4.615, 7.993, 2.2], [3.077, 10.658, 2.2], [4.615, 2.664, 2.2], [3.077, 7.105, 2.831], [4.615, 9.77, 2.831], [3.077, 1.776, 2.831], [4.615, 4.441, 2.831], [6.153, 7.105, 2.831], [1.538, 9.77, 2.831], [6.153, 1.776, 2.831], [1.538, 4.441, 2.831], [3.077, 7.105, 4.699], [4.609, 9.77, 4.706], [3.074, 1.783, 4.725], [4.614, 4.436, 4.722], [6.153, 7.101, 4.696], [1.543, 9.772, 4.71], [6.153, 1.771, 4.725], [1.54, 4.433, 4.72], [4.612, 6.217, 5.329], [6.152, 8.88, 5.305], [4.605, 0.888, 5.362], [6.154, 3.543, 5.373], [1.542, 6.214, 5.324], [3.078, 8.876, 5.343], [1.544, 0.89, 5.374], [3.078, 3.559, 5.389], [1.541, 6.231, 7.189], [6.147, 8.862, 7.16], [4.608, 6.238, 7.196], [3.081, 8.851, 7.224], [1.552, 0.882, 7.263], [6.161, 3.54, 7.265], [4.595, 0.875, 7.244], [3.075, 3.577, 7.291], [-0.002, 5.346, 7.8], [1.523, 7.991, 7.812], [3.073, 10.606, 7.898], [-0.005, 10.633, 7.8], [1.552, 2.662, 7.932], [4.631, 7.992, 7.846], [4.611, 2.656, 7.905], [3.073, 5.386, 7.892], [-0.042, 5.572, 9.627], [3.1, 10.337, 9.774], [-0.069, 10.469, 9.623], [1.248, 7.964, 9.685], [1.593, 2.682, 9.841], [4.603, 2.626, 9.799], [4.922, 7.964, 9.765], [3.096, 5.688, 9.782], [0.068, 3.893, 11.032], [3.002, 1.396, 11.146], [1.388, 9.838, 11.137], [3.053, 3.932, 11.14], [3.026, 7.929, 11.025], [4.718, 9.801, 11.155], [0.133, 1.431, 11.054], [4.725, 6.094, 11.202], [1.395, 6.053, 11.213], [4.708, 2.638, 12.153], [1.506, 0.822, 12.854], [1.553, 7.969, 12.75], [1.504, 4.437, 12.857], [5.18, 7.972, 12.979], [3.032, 9.743, 13.022], [3.042, 6.182, 13.06], [5.171, 0.788, 13.208], [5.192, 4.472, 13.233], [2.926, 2.648, 13.386], [0.672, 9.664, 13.94], [0.575, 2.616, 13.976], [0.684, 6.276, 13.93], [4.649, 9.656, 14.41], [4.676, 2.649, 14.685], [4.676, 6.285, 14.408], [2.065, 0.834, 15.041], [2.047, 4.427, 15.038], [2.322, 7.976, 14.931], [5.543, 0.81, 15.765], [5.572, 4.482, 15.768], [5.658, 7.978, 15.676], [1.391, 9.676, 16.079], [1.243, 2.629, 16.107], [1.407, 6.267, 16.061], [3.675, 9.711, 16.366], [3.436, 2.623, 16.425], [3.69, 6.243, 16.349], [-0.102, 9.705, 17.664], [-0.365, 2.626, 17.562], [-0.084, 6.262, 17.643], [4.292, 0.864, 17.642], [4.297, 4.414, 17.601], [4.487, 7.978, 17.657], [1.976, 0.769, 17.634], [1.995, 4.532, 17.603], [2.199, 7.968, 17.626], [3.748, 9.858, 19.008], [3.354, 2.654, 18.91], [3.769, 6.076, 18.973]]}, "structure_relaxed_in_r2scan": {"lattice_angstrom": [[6.153, 0.0, 0.0], [0.0, 10.658, 0.0], [-2.417, 3.466, 34.779]], "species": ["P", "P", "P", "Ni", "Ni", "Ni", "Ni", "Ni", "Ni", "P", "P", "P", "Ni", "Ni", "Ni", "Ni", "Ni", "Ni", "Ni", "Ni", "P", "P", "P", "Ni", "Si", "Si", "Si", "Si", "Si", "Si", "Si", "Si", "C", "C", "C", "C", "C", "C", "C", "C", "Si", "Si", "Si", "Si", "Si", "Si", "Si", "Si", "C", "C", "C", "C", "C", "C", "C", "C", "Si", "Si", "Si", "Si", "Si", "Si", "Si", "Si", "C", "C", "C", "C", "C", "C", "C", "C", "Si", "Si", "Si", "Si", "Si", "Si", "Si", "Si", "C", "C", "C", "C", "C", "C", "C", "C", "Si", "Si", "Si", "Si", "Si", "Si", "Si", "Si", "C", "C", "C", "C", "C", "C", "C", "C", "Si", "Si", "Si", "Si", "Si", "Si", "Si", "Si", "C", "C", "C", "C", "C", "C", "C", "C", "Si", "Si", "Si", "Si", "Si", "Si", "Si", "Si", "C", "C", "C", "C", "C", "C", "C", "C", "Si", "Si", "Si", "Si", "Si", "Si", "Si", "Si", "C", "C", "C", "C", "C", "C", "C", "C", "Si", "Si", "Si", "Si", "Si", "Si", "Si", "Si", "Ni", "Ni", "Ni", "Ni", "Ni", "Ni", "Ni", "Ni", "Ni", "P", "P", "P", "P", "Ni", "Ni", "Ni", "Ni", "Ni", "Ni", "Ni", "Ni", "Ni", "P", "P", "P", "Ni", "Ni", "Ni", "Ni", "Ni", "Ni", "P", "P", "P", "Ni", "Ni", "Ni", "Ni", "Ni", "Ni", "P", "P", "P", "Ni", "Ni", "Ni", "Ni", "Ni", "Ni"], "cartesian_positions_angstrom": [[3.924, 2.867, -15.649], [3.929, 6.167, -15.614], [3.508, 9.844, -15.662], [1.654, 0.762, -15.258], [1.909, 4.516, -15.204], [1.645, 8.283, -15.226], [5.112, 4.498, -14.682], [4.316, 0.974, -14.662], [4.281, 8.072, -14.6], [1.214, 2.539, -13.883], [1.24, 6.458, -13.883], [0.556, 9.882, -13.967], [3.29, 3.149, -13.546], [2.762, 9.922, -13.57], [3.311, 5.832, -13.506], [1.005, 4.486, -12.816], [5.561, 6.662, -12.732], [5.539, 2.304, -12.699], [1.218, 8.358, -12.538], [4.96, 9.818, -12.607], [3.603, 1.106, -12.549], [3.584, 7.915, -12.497], [4.907, 4.493, -12.487], [1.036, 0.481, -12.258], [1.528, 4.46, -10.526], [0.041, 7.147, -10.508], [6.105, 1.808, -10.453], [1.504, 9.704, -10.416], [3.128, 1.726, -10.353], [4.646, 9.788, -10.36], [3.131, 7.187, -10.347], [4.64, 4.459, -10.293], [1.531, 0.887, -9.838], [1.58, 6.242, -9.842], [3.075, 3.538, -9.838], [4.644, 6.248, -9.758], [0.028, 3.567, -9.741], [6.141, 8.865, -9.708], [3.079, 8.938, -9.711], [4.644, 0.891, -9.684], [1.553, 6.225, -7.919], [3.077, 3.547, -7.903], [1.531, 0.882, -7.893], [0.018, 3.556, -7.872], [4.632, 6.235, -7.871], [6.153, 8.872, -7.846], [3.074, 8.905, -7.845], [4.628, 0.894, -7.832], [3.084, 5.326, -7.274], [1.548, 2.656, -7.258], [0.019, 5.339, -7.259], [4.621, 2.678, -7.242], [1.545, 7.989, -7.239], [0.011, 10.654, -7.23], [3.072, 0.017, -7.232], [4.61, 7.999, -7.224], [6.163, 5.334, -5.36], [1.542, 7.988, -5.35], [0.007, 0.0, -5.342], [1.544, 2.662, -5.357], [3.079, 5.327, -5.367], [4.614, 7.994, -5.342], [3.073, 10.665, -5.344], [4.617, 2.673, -5.353], [4.617, 6.215, -4.722], [6.156, 8.881, -4.714], [4.618, 0.893, -4.718], [6.159, 3.556, -4.724], [1.545, 6.216, -4.718], [3.076, 8.886, -4.714], [1.539, 0.893, -4.711], [3.077, 3.556, -4.721], [4.615, 6.217, -2.831], [6.153, 8.882, -2.831], [4.615, 0.888, -2.831], [6.153, 3.553, -2.831], [1.538, 6.217, -2.831], [3.077, 8.882, -2.831], [1.538, 0.888, -2.831], [3.077, 3.553, -2.831], [3.077, 7.105, -2.204], [4.615, 9.77, -2.204], [3.077, 1.776, -2.204], [4.615, 4.441, -2.204], [6.153, 7.105, -2.204], [1.538, 9.77, -2.204], [6.153, 1.776, -2.204], [1.538, 4.441, -2.204], [3.077, 7.105, -0.317], [4.615, 9.77, -0.317], [3.077, 1.776, -0.317], [4.615, 4.441, -0.317], [6.153, 7.105, -0.317], [1.538, 9.77, -0.317], [6.153, 1.776, -0.317], [1.538, 4.441, -0.317], [6.153, 5.329, 0.307], [1.538, 7.993, 0.307], [0.0, 0.0, 0.307], [1.538, 2.664, 0.307], [3.077, 5.329, 0.307], [4.615, 7.993, 0.307], [3.077, 10.658, 0.307], [4.615, 2.664, 0.307], [6.153, 5.329, 2.2], [1.538, 7.993, 2.2], [0.0, 0.0, 2.2], [1.538, 2.664, 2.2], [3.077, 5.329, 2.2], [4.615, 7.993, 2.2], [3.077, 10.658, 2.2], [4.615, 2.664, 2.2], [3.077, 7.105, 2.831], [4.615, 9.77, 2.831], [3.077, 1.776, 2.831], [4.615, 4.441, 2.831], [6.153, 7.105, 2.831], [1.538, 9.77, 2.831], [6.153, 1.776, 2.831], [1.538, 4.441, 2.831], [3.074, 7.105, 4.7], [4.607, 9.769, 4.709], [3.073, 1.781, 4.731], [4.614, 4.434, 4.728], [6.151, 7.1, 4.697], [1.541, 9.771, 4.713], [6.152, 1.771, 4.731], [1.538, 4.434, 4.725], [4.609, 6.217, 5.323], [6.149, 8.876, 5.301], [4.604, 0.884, 5.364], [6.155, 3.541, 5.375], [1.539, 6.215, 5.322], [3.075, 8.875, 5.339], [1.542, 0.886, 5.374], [3.075, 3.556, 5.39], [1.537, 6.231, 7.193], [6.141, 8.856, 7.158], [4.603, 6.237, 7.194], [3.076, 8.847, 7.225], [1.545, 0.874, 7.275], [6.16, 3.537, 7.278], [4.597, 0.866, 7.256], [3.073, 3.567, 7.303], [-0.008, 5.348, 7.792], [1.516, 7.987, 7.811], [3.07, 10.598, 7.9], [-0.009, 10.615, 7.806], [1.548, 2.655, 7.948], [4.625, 7.986, 7.836], [4.613, 2.65, 7.913], [3.07, 5.38, 7.884], [-0.049, 5.515, 9.62], [3.088, 10.358, 9.774], [-0.059, 10.443, 9.634], [1.23, 7.982, 9.686], [1.566, 2.662, 9.866], [4.625, 2.634, 9.805], [4.91, 7.981, 9.748], [3.085, 5.637, 9.765], [0.029, 3.876, 11.038], [3.06, 1.414, 11.156], [1.41, 9.91, 11.175], [3.081, 3.899, 11.139], [2.999, 7.961, 11.02], [4.682, 9.827, 11.149], [0.06, 1.425, 11.054], [4.699, 6.121, 11.144], [1.402, 6.034, 11.183], [4.696, 2.646, 12.237], [1.489, 0.825, 12.88], [1.612, 7.98, 12.772], [1.487, 4.462, 12.873], [5.212, 7.979, 13.002], [3.049, 9.77, 13.063], [3.058, 6.177, 13.061], [5.25, 0.738, 13.195], [5.269, 4.546, 13.202], [2.857, 2.655, 13.386], [0.706, 9.626, 13.965], [0.528, 2.632, 13.974], [0.711, 6.333, 13.955], [4.667, 9.648, 14.43], [4.628, 2.649, 14.679], [4.677, 6.301, 14.426], [2.078, 0.836, 15.034], [2.075, 4.456, 15.022], [2.433, 7.979, 14.932], [5.53, 0.83, 15.741], [5.553, 4.454, 15.748], [5.673, 7.981, 15.689], [1.438, 9.664, 16.084], [1.228, 2.649, 16.091], [1.444, 6.292, 16.07], [3.721, 9.703, 16.387], [3.407, 2.637, 16.412], [3.73, 6.251, 16.38], [-0.068, 9.717, 17.65], [-0.401, 2.636, 17.537], [-0.07, 6.251, 17.63], [4.28, 0.864, 17.621], [4.274, 4.425, 17.598], [4.513, 7.976, 17.691], [2.002, 0.746, 17.603], [1.993, 4.542, 17.563], [2.244, 7.977, 17.586], [3.812, 9.831, 18.994], [3.321, 2.659, 18.876], [3.803, 6.103, 18.984]]}}, {"contact_face": "(0001)", "contact_strains_percent": [5.9, 5.9], "area_angstrom2": 32.8, "formula": "C32Ni27P13Si33", "electron_barrier_eV": 2.37, "hole_barrier_eV": 0.54, "interface_energy_J_per_m2": 1.52, "rough_electron_barrier_at_the_opposite_face_eV": 1.31, "k_mesh": [6, 6, 1], "largest_force_eV_per_angstrom": 0.107, "relaxation_settled": true, "thickest_mixed_layer_angstrom": 0.0, "contact_atoms": 40, "contact_atoms_over_3.6_angstrom_from_the_semiconductors": 27, "structure_from_the_learned_potential": {"lattice_angstrom": [[6.153, 0.0, 0.0], [3.077, 5.329, 0.0], [0.004, -0.016, 34.62]], "species": ["P", "P", "Ni", "Ni", "Ni", "Ni", "Ni", "Ni", "P", "P", "Ni", "Ni", "Ni", "P", "Si", "Si", "Si", "Si", "C", "C", "C", "C", "Si", "Si", "Si", "Si", "C", "C", "C", "C", "Si", "Si", "Si", "Si", "C", "C", "C", "C", "Si", "Si", "Si", "Si", "C", "C", "C", "C", "Si", "Si", "Si", "Si", "C", "C", "C", "C", "Si", "Si", "Si", "Si", "C", "C", "C", "C", "Si", "Si", "Si", "Si", "C", "C", "C", "C", "Si", "Si", "Si", "Si", "C", "C", "C", "C", "Si", "Ni", "Ni", "Ni", "P", "P", "Ni", "Ni", "Ni", "Ni", "Ni", "Ni", "P", "P", "Ni", "P", "Ni", "Ni", "P", "Ni", "Ni", "P", "Ni", "Ni", "P", "Ni", "Ni"], "cartesian_positions_angstrom": [[7.689, 2.671, -15.631], [4.614, 4.447, -15.683], [5.487, 2.353, -15.661], [2.914, 0.922, -15.656], [8.518, 4.736, -15.658], [3.492, 2.995, -14.153], [0.841, 0.819, -14.154], [6.435, 4.197, -14.154], [4.616, 0.895, -14.105], [7.692, 2.674, -12.65], [2.95, 0.993, -12.662], [8.443, 4.736, -12.66], [5.532, 2.289, -12.66], [4.617, 4.449, -12.598], [3.049, 1.72, -10.427], [7.756, 4.446, -10.427], [6.116, 1.831, -10.428], [4.616, 4.444, -10.339], [1.481, 0.897, -9.768], [6.186, 3.6, -9.767], [3.1, 3.503, -9.768], [4.615, 0.89, -9.763], [1.52, 0.894, -7.872], [3.083, 3.537, -7.873], [6.166, 3.568, -7.872], [4.615, 0.89, -7.872], [3.07, 5.318, -7.25], [3.069, 0.013, -7.251], [4.629, 2.667, -7.25], [1.539, 2.666, -7.246], [-0.001, -0.003, -5.353], [1.539, 2.666, -5.351], [6.152, 5.334, -5.353], [4.62, 2.666, -5.353], [4.616, 0.889, -4.721], [6.156, 3.556, -4.72], [1.536, 0.889, -4.72], [3.079, 3.551, -4.72], [4.615, 0.888, -2.831], [6.153, 3.553, -2.831], [1.538, 0.888, -2.831], [3.077, 3.553, -2.831], [3.077, 1.776, -2.204], [4.615, 4.441, -2.204], [6.153, 1.776, -2.204], [7.692, 4.441, -2.204], [3.077, 1.776, -0.317], [4.615, 4.441, -0.317], [6.153, 1.776, -0.317], [7.692, 4.441, -0.317], [0.0, 0.0, 0.307], [1.538, 2.664, 0.307], [6.153, 5.329, 0.307], [4.615, 2.664, 0.307], [0.0, 0.0, 2.2], [1.538, 2.664, 2.2], [6.153, 5.329, 2.2], [4.615, 2.664, 2.2], [3.077, 1.776, 2.831], [4.615, 4.441, 2.831], [6.153, 1.776, 2.831], [7.692, 4.441, 2.831], [3.075, 1.765, 4.734], [4.614, 4.439, 4.727], [6.147, 1.78, 4.733], [7.701, 4.442, 4.734], [4.615, 0.886, 5.345], [6.159, 3.562, 5.344], [1.525, 0.885, 5.346], [3.084, 3.538, 5.346], [6.146, 3.582, 7.261], [3.11, 3.538, 7.263], [1.512, 0.859, 7.264], [4.616, 0.883, 7.284], [7.692, 2.66, 7.811], [3.06, 0.031, 7.841], [9.206, 5.292, 7.845], [4.655, 2.656, 7.843], [7.691, 2.668, 9.665], [2.998, 0.635, 9.748], [8.714, 4.943, 9.758], [5.207, 2.413, 9.755], [4.614, 4.439, 10.193], [4.611, 0.885, 11.252], [3.22, 2.849, 11.282], [0.864, 1.114, 11.279], [6.678, 4.027, 11.287], [5.421, 2.363, 12.83], [8.576, 4.776, 12.826], [2.931, 0.84, 12.833], [7.692, 2.661, 12.862], [4.618, 4.435, 12.835], [6.524, 4.156, 14.35], [4.619, 0.882, 14.372], [3.422, 2.924, 14.35], [0.829, 0.897, 14.351], [7.693, 2.659, 15.906], [8.556, 4.717, 15.898], [2.894, 0.883, 15.895], [4.618, 4.435, 15.891], [5.479, 2.373, 15.9], [6.501, 4.171, 17.431], [4.617, 0.879, 17.426], [3.442, 2.928, 17.433], [0.828, 0.865, 17.434]]}, "structure_relaxed_in_r2scan": {"lattice_angstrom": [[6.153, 0.0, 0.0], [3.077, 5.329, 0.0], [0.001, -0.017, 34.597]], "species": ["P", "P", "Ni", "Ni", "Ni", "Ni", "Ni", "Ni", "P", "P", "Ni", "Ni", "Ni", "P", "Si", "Si", "Si", "Si", "C", "C", "C", "C", "Si", "Si", "Si", "Si", "C", "C", "C", "C", "Si", "Si", "Si", "Si", "C", "C", "C", "C", "Si", "Si", "Si", "Si", "C", "C", "C", "C", "Si", "Si", "Si", "Si", "C", "C", "C", "C", "Si", "Si", "Si", "Si", "C", "C", "C", "C", "Si", "Si", "Si", "Si", "C", "C", "C", "C", "Si", "Si", "Si", "Si", "C", "C", "C", "C", "Si", "Ni", "Ni", "Ni", "P", "P", "Ni", "Ni", "Ni", "Ni", "Ni", "Ni", "P", "P", "Ni", "P", "Ni", "Ni", "P", "Ni", "Ni", "P", "Ni", "Ni", "P", "Ni", "Ni"], "cartesian_positions_angstrom": [[7.689, 2.668, -15.545], [4.614, 4.447, -15.665], [5.472, 2.323, -15.68], [2.947, 0.924, -15.678], [8.5, 4.756, -15.69], [3.501, 3.011, -14.186], [0.847, 0.798, -14.186], [6.419, 4.196, -14.182], [4.617, 0.885, -14.062], [7.685, 2.667, -12.599], [2.925, 1.005, -12.688], [8.442, 4.701, -12.68], [5.55, 2.296, -12.685], [4.616, 4.443, -12.584], [3.052, 1.721, -10.426], [7.755, 4.447, -10.423], [6.118, 1.829, -10.425], [4.616, 4.442, -10.333], [1.489, 0.897, -9.768], [6.186, 3.594, -9.766], [3.097, 3.505, -9.766], [4.616, 0.889, -9.767], [1.519, 0.894, -7.87], [3.083, 3.534, -7.869], [6.167, 3.568, -7.869], [4.615, 0.889, -7.867], [3.07, 5.317, -7.252], [3.069, 0.013, -7.252], [4.63, 2.666, -7.252], [1.538, 2.665, -7.248], [-0.002, -0.004, -5.35], [1.538, 2.665, -5.349], [6.151, 5.333, -5.351], [4.62, 2.665, -5.351], [4.615, 0.888, -4.726], [6.155, 3.556, -4.725], [1.536, 0.888, -4.725], [3.078, 3.55, -4.725], [4.615, 0.888, -2.831], [6.153, 3.553, -2.831], [1.538, 0.888, -2.831], [3.077, 3.553, -2.831], [3.077, 1.776, -2.204], [4.615, 4.441, -2.204], [6.153, 1.776, -2.204], [7.692, 4.441, -2.204], [3.077, 1.776, -0.317], [4.615, 4.441, -0.317], [6.153, 1.776, -0.317], [7.692, 4.441, -0.317], [0.0, 0.0, 0.307], [1.538, 2.664, 0.307], [6.153, 5.329, 0.307], [4.615, 2.664, 0.307], [0.0, 0.0, 2.2], [1.538, 2.664, 2.2], [6.153, 5.329, 2.2], [4.615, 2.664, 2.2], [3.077, 1.776, 2.831], [4.615, 4.441, 2.831], [6.153, 1.776, 2.831], [7.692, 4.441, 2.831], [3.074, 1.765, 4.726], [4.614, 4.44, 4.719], [6.144, 1.782, 4.726], [7.701, 4.443, 4.726], [4.614, 0.887, 5.349], [6.158, 3.569, 5.342], [1.519, 0.884, 5.341], [3.088, 3.538, 5.341], [6.149, 3.594, 7.244], [3.112, 3.531, 7.243], [1.5, 0.863, 7.243], [4.613, 0.886, 7.273], [7.689, 2.663, 7.799], [3.049, 0.05, 7.84], [9.197, 5.279, 7.838], [4.669, 2.659, 7.837], [7.7, 2.662, 9.639], [2.988, 0.651, 9.798], [8.727, 4.918, 9.796], [5.224, 2.42, 9.789], [4.627, 4.442, 10.113], [4.626, 0.884, 11.226], [3.205, 2.869, 11.322], [0.892, 1.12, 11.326], [6.682, 3.992, 11.322], [5.391, 2.34, 12.861], [8.57, 4.808, 12.855], [2.976, 0.83, 12.854], [7.695, 2.663, 12.875], [4.62, 4.44, 12.725], [6.518, 4.134, 14.368], [4.622, 0.872, 14.369], [3.393, 2.933, 14.367], [0.856, 0.914, 14.367], [7.69, 2.659, 15.924], [8.545, 4.744, 15.895], [2.932, 0.882, 15.886], [4.618, 4.438, 15.853], [5.451, 2.343, 15.881], [6.477, 4.152, 17.395], [4.616, 0.875, 17.406], [3.438, 2.943, 17.4], [0.848, 0.885, 17.4]]}}], "notes_on_the_results": {"notes": ["the search could add or remove atoms at the chemical potentials given, as if from a reservoir, and the interface energy includes what that gained; had the two crystals been their only source, with pure elements left over, the same cells would give 1.84 J/m², or less if those elements reacted in turn"]}, "run_times": ["structure search with the learned potential PET-MAD, 2 runs (105 to 209 atoms): 533 to 1,128 s each on 16 vCPUs (AMD EPYC).", "r²SCAN relaxation in our DFT code, 2 runs (105 to 209 atoms): 123 to 235 s each on 16 vCPUs (AMD EPYC, Intel Xeon).", "r²SCAN single point in our DFT code (209 atoms): 1,953 s on 16 vCPUs (Intel Xeon).", "r²SCAN single point in our DFT code (105 atoms): 125 s on 16 vCPUs (AMD EPYC)."]}